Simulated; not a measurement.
{"formula": "Fe6IrGe", "space_group": "P4/mmm", "property": "electric field gradients and quadrupole couplings", "method": {"name": "r²SCAN", "program": "dft", "known_error": "These runs use the DFT code's usual PAW data, as the ground state did."}, "notes": ["The gradients are for atoms at rest. Vzz is the tensor's principal value of largest size. A coupling is the size of eQVzz/h, for the isotope's tabulated quadrupole moment Q (Stone, IAEA, INDC(NDS)-0833, 2021). A site's number counts its element's sites in the structure's order.", "Spin–orbit coupling is left out, which can move the gradients at and beside Ir. In our tests it moved some heavy elements' by next to nothing, and Bi's in Bi₂Se₃ by over half.", "The gradients are those of the magnetic state, whose order, uneven filling of the orbitals or slight distortion can give a site a gradient or an asymmetry that the structure's symmetry forbids. Where it makes a site's atoms differ, the largest is given. An NQR line leaves out the hyperfine field of that order, which would split it.", "The remaining notes are on the crystal's structure and ground state.", "r²SCAN puts the magnetic metals Cr, Fe and Co too low in energy beside many of their compounds, so one that has been made can seem unstable, most of all where that element is among its competing phases.", "The magnetic orders were compared without spin–orbit coupling, which is strong on Ir, and can change which is lowest.", "r²SCAN can give a metal moments that are too large, or that the real one lacks, and can choose the wrong order."], "caution": "Some of these results are doubtful; see the notes after them.", "values": {"sites": {"Fe1": {"Vzz_1e21_V_per_m2": -3.96, "asymmetry": 0.0}, "Fe2": {"Vzz_1e21_V_per_m2": 4.43, "asymmetry": 0.0}, "Fe3": {"Vzz_1e21_V_per_m2": -2.82, "asymmetry": 0.49}, "Ir": {"Vzz_1e21_V_per_m2": -4.48, "asymmetry": 0.0, "Vzz_axis": "along c", "isotope": "191Ir", "quadrupole_coupling_size_MHz": 88.4, "highest_NQR_line_MHz": 44.2}, "Ge": {"Vzz_1e21_V_per_m2": 1.16, "asymmetry": 0.0, "isotope": "73Ge", "quadrupole_coupling_size_MHz": 5.48, "highest_NQR_line_MHz": 0.914}}}, "structure": {"cell": {"a": 4.152, "c": 5.831}, "sites": [["Fe", "1a", 0, 0, 0], ["Fe", "1d", 0.5, 0.5, 0.5], ["Fe", "4i", 0, 0.5, 0.2507], ["Ir", "1b", 0, 0, 0.5], ["Ge", "1c", 0.5, 0.5, 0]], "relaxed_in": "r²SCAN", "starting_structure": "a calculated one from the Open Quantum Materials Database"}, "ground_state": {"method": "r²SCAN", "program": "dft", "energy_above_hull_meV_per_atom": 50, "magnetic_order": "ferromagnetic"}, "notes_on_the_results": {"notes": ["By Löwdin's projections in the DFT code, Ir's d orbitals hold 8.11 electrons, and dxy + dx²−y² − (dxz + dyz)/2 − dz² is −0.03, with z along the axis of Vzz. These counts move charge from anions to cations, so they compare only between sites with like neighbours, and to about 0.03 electron. A positive imbalance makes Vzz more positive, but uneven p orbitals, which aren't counted, often outweigh it.", "The gradient at Ir is less sure than the known error says.", "At Fe1, Fe2, Fe3 and Ge, a coarser mesh of k-points may change the gradient by up to a quarter, or by 0.04 × 10²¹ V/m² where it is small."]}, "run_times": {"this_property": ["r²SCAN single point with electric field gradients (8 atoms, 3,920 k-points, spin-polarised): 80 s on 16 vCPUs (Intel Xeon).", "r²SCAN single point with electric field gradients on a coarser k-mesh as a check (8 atoms, 1,792 k-points, spin-polarised): 62 s on 4 vCPUs (Intel Xeon).", "r²SCAN single point (8 atoms, 864 k-points, spin-polarised): 92 s on 4 vCPUs (AMD EPYC).", "Together these used 32 vCPU-minutes."]}}